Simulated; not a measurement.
{"formula": "SmTl", "space_group": "Pm-3m", "property": "surface energy and work function", "of": {"face": "(1 1 1)", "termination": "half a plane of Tl, with Sm at 1.11 Å beneath it as cut"}, "method": {"name": "r²SCAN on a slab", "program": "our DFT code", "known_error": "In our r²SCAN tests, work functions were 0.2 eV too low on average and up to 0.7 (37 faces of 16 crystals), and five elements' mean surface energies within 21% of measurement; compounds' are untested."}, "notes": ["The surface stress is rough: in our test on one face of a metal, it went from 0.8 to 1.9 N/m with the mesh and the thickness.", "The cut leaves half of one plane on each side, and a face that ends in a whole plane can have very different values.", "The cut breaks 23.6 Sm–Tl (3.32 Å) and 11.8 Sm–Sm (3.84 Å) bonds per nm², for the two new faces together.", "The slab is bare and stoichiometric. A learned potential (PET-OMat) chose its cut and starting positions, from which r²SCAN relaxed it. A reconstruction may have been missed, and no other thickness was tried.", "The values leave out spin–orbit coupling.", "The remaining notes are on the crystal's structure and ground state.", "Sm is calculated as trivalent, with its 4f electrons held in the core, so their moment and levels are left out. Its PAW file is pslibrary's, regenerated with an added f projector that was set by agreement with VASP.", "The ground state's values with spin–orbit coupling are our DFT code's without it, plus the changes that VASP finds in r²SCAN, since our DFT code can't add it with our PAW files that hold 4f electrons in the core."], "structure": {"cell": {"a": 3.835}, "sites": [["Sm", "1a", 0, 0, 0], ["Tl", "1b", 0.5, 0.5, 0.5]], "relaxed_in": "r²SCAN", "starting_structure": "a measured one from the Crystallography Open Database", "slab": {"atoms": 28, "thickness_A": 15.5, "surface_cell": {"a": 5.42, "b": 9.39, "gamma": 90.0}}}, "values": {"surface_energy_J_per_m2": 0.93, "work_function_eV": 3.54, "tensile_surface_stress_averaged_over_directions_N_per_m": 1.3, "outer_atoms_move_out_from_slab_middle_A": {"Tl": -0.2}}, "ground_state": {"method": "r²SCAN", "program": "our DFT code", "energy_above_hull_meV_per_atom": 0, "magnetic_order_without_4f_moments": "none"}, "notes_on_the_results": {"notes": ["Another cut of this face gives 0.97 J/m², as the mean of its two sides."]}, "run_times": {"this_property": ["The learned potential PET-OMat, first guess at the structure, which DFT may not use (2 atoms): 10 s on 4 vCPUs (AMD EPYC).", "The learned potential PET-OMat, screening and relaxations of candidate slabs, 3 runs (at most 112 atoms): from 24 s (1 face) to 51 s (8 faces) on 16 vCPUs, summing to 1.7 min.", "Our DFT code, r²SCAN relaxation in a fixed cell, 4 runs (cell with vacuum): from 12 s (12 atoms, 70 k-points, 4 steps) to 79 s (28 atoms, 28 k-points, 5 steps) on 16 vCPUs, summing to 2.1 min.", "Our DFT code, r²SCAN relaxation in a fixed cell (8 atoms, 100 k-points, cell with vacuum, 4 steps): 23 s on 4 vCPUs (AMD EPYC).", "Our DFT code, r²SCAN single point, 3 runs (cell with vacuum): from 9 s (12 atoms, 150 k-points) to 30 s (28 atoms, 60 k-points) on 16 vCPUs (AMD EPYC), summing to 68 s.", "Our DFT code, r²SCAN single point, 7 runs: from 8 s (2 atoms, 3,825 k-points) to 30 s (14 atoms, 100 k-points, cell with vacuum) on 4 vCPUs (AMD EPYC), summing to 2.2 min.", "Together these used 90 vCPU-minutes.", "These runs were for 5 cuts of its faces together."]}}